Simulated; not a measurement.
{"formula": "LaMnSi2", "space_group": "Cmcm", "property": "relaxed structure and formation energy", "method": {"name": "r²SCAN", "program": "dft", "known_error": "On magnetic metals in our tests, it missed measured formation enthalpies by 0.08 eV per atom and volumes by 2% on average."}, "notes": ["The hull is built from a list of measured and predicted phases of these elements, in the same method. Most of those were relaxed by a learned potential and then loosely by DFT, which in a few left the potential's cell as it was.", "In our tests the cohesive energies of 22 transition metals missed by 0.4 eV per atom on average, and a compound carries its elements' errors in proportion.", "The states at the Fermi level are averaged over about 0.1 eV.", "A label such as Si1 counts that element's sites, in the structure's order.", "The formation energy is relative to double hcp La, antiferromagnetic δ-Mn (lower in r²SCAN than its usual form) and diamond Si.", "Our list of phases has no other structure of this formula, so none was compared.", "r²SCAN can give a metal moments that are too large, or that the real one lacks, and can choose the wrong order."], "values": {"formation_energy_eV_per_atom": -0.661, "energy_above_hull_meV_per_atom": 0, "cohesive_energy_eV_per_atom": 4.78, "band_gap_eV": 0.0, "states_at_fermi_level_per_eV_per_atom": 0.38, "unenhanced_sommerfeld_coefficient_mJ_per_K2_per_mol_of_atoms": 0.89, "density_g_per_cm3": 5.29, "volume_Å3_per_atom": 19.63, "magnetic_order": "antiferromagnetic", "kind_of_order_is_decided_in_this_method": true, "net_moment_μB_per_formula_unit": 0.0, "dimensions_of_bonding": 3, "is_polar": false, "nearest_neighbours_Å": {"Si–Si": 2.39, "Mn–Si": 2.5, "La–Si": 3.17}, "neighbours": {"La": "10 Si (2 at 3.17, 4 at 3.20 and 4 at 3.25 Å) and 4 Mn (2 at 3.37 and 2 at 3.42 Å)", "Mn": "4 Si (2 at 2.50 and 2 at 2.53 Å), 4 Mn at 2.98 Å and 4 La (2 at 3.37 and 2 at 3.42 Å)", "Si1": "1 Si at 2.47 Å, 4 Mn (2 at 2.50 and 2 at 2.53 Å) and 4 La at 3.25 Å", "Si2": "3 Si (2 at 2.39 and 1 at 2.47 Å) and 6 La (2 at 3.17 and 4 at 3.20 Å)"}, "lowest_mixture_of_other_formulas": [{"formula": "LaMn2Si2", "space_group": "I4/mmm", "share_of_atoms": 0.625, "formation_energy_eV_per_atom": -0.631, "structure_is_from": "the Materials Project"}, {"formula": "LaSi2", "space_group": "I4_1/amd", "share_of_atoms": 0.375, "formation_energy_eV_per_atom": -0.705, "structure_is_from": "the Materials Project"}], "energy_above_that_mixture_meV_per_atom": -2}, "measured": ["Measured at 293 K: a = 4.191 Å, b = 17.680 Å and c = 4.073 Å (Revue de Chimie Minerale 23, 162, 1986; COD 1518117). The relaxed volume is 4.0% larger. In the measured cell, the relaxed fractional coordinates put every atom within 0.21 Å of its measured place.", "The measured magnetic order is ferromagnetic, by magnetisation measurements, on a polycrystal (Domienikan et al., AIP Advances, 2017).", "The measured net moment is 1.8 μB per formula unit, extrapolated to infinite field, at 4.2 K, by magnetic measurements, on a polycrystal (quoted by Malaman et al., Journal of Magnetism and Magnetic Materials, 1990).", "The measured ordered moment of its Mn atoms is 2.07 ± 0.19 μB, at 2 K, by neutron diffraction, on a powder (Malaman et al., Journal of Magnetism and Magnetic Materials, 1990).", "A real order can be non-collinear, or repeat over a longer distance than any of the few arrangements that are calculated.", "A measured moment includes the orbital part, which a calculation without spin–orbit coupling leaves out.", "An ordered moment that is measured by neutrons includes the orbital part, and in an antiferromagnet is lowered by zero-point fluctuations of the spins, while a calculated one is the spin within a sphere.", "Measured: net moment 0.45 μB/atom (extrapolated to infinite field, at 4.2 K, by magnetic measurements, on a polycrystal).", "Measured: saturation moment per atom 0.45 μB (powder, 4.2 K, magnetisation extrapolated to infinite field).", "Measured: volume 18.86 Å³/atom (293 K, diffraction)."], "structure": {"cell": {"a": 4.267, "b": 17.693, "c": 4.159}, "sites": [["La", "4c", 0, 0.0995, 0.25], ["Mn", "4c", 0, 0.7508, 0.25], ["Si", "4c", 0, 0.3272, 0.25], ["Si", "4c", 0, 0.4668, 0.25]], "relaxed_in": "r²SCAN", "before_relaxation": {"source": "a measured one from the Crystallography Open Database", "space_group": "Cmcm", "cell": {"a": 4.191, "b": 17.68, "c": 4.073}, "sites": [["La", "4c", 0, 0.1052, 0.25], ["Mn", "4c", 0, 0.7478, 0.25], ["Si", "4c", 0, 0.316, 0.25], ["Si", "4c", 0, 0.455, 0.25]]}}, "notes_on_the_results": {"notes": ["DFT reaches this structure both by itself and after a learned potential has taken the relaxation's first steps. No distortion of lower symmetry was looked for, except any that an order of spins or orbitals brings, so the crystal may be unstable against one.", "The relaxed crystal is itself among the listed phases, one from the Materials Project, and the Materials Project or the COD lists a sample in its space group."]}, "run_times": {"relaxation_and_ground_state": ["r²SCAN single point, 11 runs (spin-polarised): from 18 s (8 atoms, 270 k-points, light settings) to 1.7 min (8 atoms, 540 k-points) on 4 vCPUs, summing to 8.4 min.", "r²SCAN single point, 4 runs (16 atoms, spin-polarised): from 16 s (160 k-points, light settings) to 70 s (288 k-points) on 16 vCPUs, summing to 2.4 min.", "r²SCAN relaxation, 2 runs (8 atoms, spin-polarised): 87 s (100 k-points, 6 steps) and 4.2 min (270 k-points, 9 steps) on 4 vCPUs (Intel Xeon 6975P-C).", "r²SCAN relaxation (16 atoms, 140 k-points, spin-polarised, 5 steps): 15 s on one H100 GPU.", "r²SCAN single point with band energies (16 atoms, 288 k-points, bands at 170 k-points, spin-polarised): 11 s on one H100 GPU.", "Together these used 95 vCPU-minutes and 26 s of an H100."]}}